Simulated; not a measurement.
{"fragment": "CH3", "formula": "CH3", "covered_by": "F*, 16 in the cell, or 14.9 a nm²", "face": "RuAl(100)", "about": "Part of a network of reactions for the thermal atomic layer deposition of RuAl on itself. The slab was cut from the crystal at rev-vdW-DF2's lattice (a = 2.993 Å), and is 8.8 Å thick, with its lowest 57% of atoms held and Al outermost. In rev-vdW-DF2 it had the lowest surface energy of 8 endings of 5 low-index faces that aren't polar, each in its smallest cell, at chemical potentials midway between those of the film's equilibria with its two neighbouring solids. In rev-vdW-DF2's tests of this slab with Cl, CO and an adatom, a finer k-mesh than the energies' moved an energy of adsorption by up to 0.02 eV (0.9%), a wider cell (where the site was the same) by 0.02 eV (0.9%), and more held layers by 0.02 eV (1.2%), where the percentages are of those energies' mean size.", "method": "Plane-wave PAW DFT in our DFT code. rev-vdW-DF2 made the structures and vibrations, from starts that learned potentials proposed, and r²SCAN+rVV10, optB88-vdW and RPBE are single points on those structures. optB88-vdW is close kin to rev-vdW-DF2, so their agreement shows little. RPBE has no dispersion, so it binds large fragments too weakly, to the slab and to each other. A star marks what is adsorbed. Energies are electronic, with no zero-point energy unless they say so. PET-MAD ran with D3 dispersion. The slab is Al48Ru36, with its lowest 48 atoms held, in a cell of 1.07 nm² by 25 Å, with a dipole correction. Its k-mesh is 2×2 shifted for structures and 3×3 for energies, which are extrapolated from a Gaussian smearing of 0.2 eV. Each energy had a search for lower electronic states. rev-vdW-DF2's also tested for a magnet, and the other methods have spin only where it found one. In a bond or a structure the slab's atoms are marked (s) and the layer's (l), and z is from the slab's highest atom under the layer alone. Atoms count as bonded within 1.22 times the sum of their covalent radii plus 0.1 Å, and hollows of different stacking aren't told apart. Wavenumbers are with the slab held still, so by the reduced mass the stretch of a bond to one of its atoms is too low, by up to about half where that atom is much the lighter. The layer is held still too, so the stretch of a heavy atom's bond to one of its light atoms can be several times too low. The layer's copies are spectators, and whatever the equation names is added to them. Every structure has that same count, which stay whole on the slab but are arranged anew, and its energy is taken against the layer alone, as its own search arranged it, which needn't be the lowest way. What is added can squeeze the spectators into the rest of a small cell, which can cost more than on a wide face at this coverage. Only a metal atom that is added, bare or in a complex, may bond to spectators, and not if one of its ligands is their like. Any other bond to one counts as another species, and so as another step. Whether such a layer would form, or last at a process's temperature, isn't tested here.", "the_layer_alone_in_rev-vdW-DF2": {"copies_by_their_bonds": {"F to 2 Al": 15, "F to 1 Al": 1}, "it_rebuilds_the_face": "It moves atoms of the slab by up to about 1.0 Å."}, "known_errors": ["Against 9 binding energies of H, O and small molecules on Ru, Rh and Ir, derived from measurements, the mean absolute error was 0.33 eV (29% of the mean size) in rev-vdW-DF2, 0.49 (43%) in r²SCAN+rVV10, 0.33 (29%) in optB88-vdW and 0.29 (25%) in RPBE. In rev-vdW-DF2, all of them were too strong. RPBE's error is mostly that of NH₃ and two alkanes, which it binds too weakly or not at all. In rev-vdW-DF2, 7 differences between them of over 0.2 eV (0.61 on average) were 25% off, and 100% had the right sign. So rev-vdW-DF2 missed our pass mark (0.2 eV and 25%, with differences under 50% off and 85% right in sign). Trends between faces are barely tested. No measured case had a halogen, a precursor or a large ligand, or was on Mo or a compound.", "That check is of clean faces. Among spectators only two values were checked, water's binding among O on Ru and CO's barrier to burning among O on Rh (with 0.44 of a layer, against the measured 0.5), and the mean absolute error was 0.18 eV (20% of the mean size) in rev-vdW-DF2, 0.33 (37%) in r²SCAN+rVV10, 0.18 (21%) in optB88-vdW and 0.27 (30%) in RPBE. These are too few for a pass.", "A lower arrangement may exist. A fragment that is no step's reactant has seldom had such a start.", "Of 161 random states and tops on covered faces, a search twice as long from another seed found one lower by over 0.1 eV for 29 (18%), by 1.12 eV at most, and only a higher one for 25. It found one for 1 of the 2 that had none.", "In 14 random cases with no spin in the narrower cells, VASP's r²SCAN+rVV10 gave the saddles' heights over their two ends within 0.008 eV of this program's on average (1.0% of their mean size), and 0.04 eV at worst."], "search": "The learned potential PET-MAD relaxed 124 starts, and then 64 changes to the lowest. Some were set aside, as one of the slab's atoms left its site (20 starts); it bonded to a spectator (10 starts). Another learned potential relaxed the lowest again. DFT relaxed 5 of the proposed structures.", "reaction": "CH3(g) → CH3*", "its_energy_eV": {"covered": {"rev-vdW-DF2": -0.85, "r²SCAN+rVV10": -0.72, "optB88-vdW": -0.95, "RPBE": -0.16, "range": "0.79 eV, 118% of their mean size (0.23 eV without RPBE)", "signs": "agree"}, "clean": {"rev-vdW-DF2": -2.35, "r²SCAN+rVV10": -2.12, "optB88-vdW": -2.38, "RPBE": -2.03}}, "rise_from_the_clean_face_eV": {"rev-vdW-DF2": 1.5, "r²SCAN+rVV10": 1.4, "optB88-vdW": 1.44, "RPBE": 1.87, "range": "0.47 eV, 30% of their mean size (0.10 eV without RPBE)", "signs": "agree"}, "in_rev-vdW-DF2": {"bonded": "C to 1 Al", "bonded_on_the_clean_face": "C to 1 Al", "bonds_to_the_slab_Å": {"C1–Al(s)": [1.96]}, "own_bonds_Å": {"C1–H2": 1.1, "C1–H3": 1.1, "C1–H4": 1.1}, "bader_charge_e": -0.64, "bader_charges_e": {"C1": -0.68, "H2": 0.01, "H3": 0.02, "H4": 0.01}, "work_function_eV": {"the_layer_alone": 6.12, "with_it": 5.88}, "to_the_nearest_spectators_Å": ["H3–F(l) 2.45", "C1–F(l) 2.86", "C1–F(l) 2.88"], "structure_Å": "C1 0.00 0.00 2.10; H2 -0.76 0.75 2.36; H3 -0.39 -0.99 2.38; H4 0.90 0.20 2.71; Al(s) 0.69 0.04 0.27; F(l) -1.78 -1.90 0.58; F(l) 2.02 -1.22 0.49; F(l) 1.88 1.41 0.44"}, "notes_on_the_results": {"doubts": ["CH3*, with the layer, moves an atom of the slab by about 1.23 Å, so it doesn't simply lie on the face as that was cut."]}, "run_times": ["a search for a fragment's layers with the learned potential PET-MAD (109 atoms): 2,915 s on 16 vCPUs (AMD EPYC).", "anneals by molecular dynamics, and relaxations with a learned potential, and not DFT (100 atoms): 97 s on one shared H100.", "relaxations with a learned potential, and not DFT, 2 runs (100 to 104 atoms): 1 to 2 s each on one shared H100.", "rev-vdW-DF2 relaxation of a slab in our DFT code, 10 runs (100 to 104 atoms): 59 to 336 s each on 16 vCPUs (AMD EPYC, Intel Xeon).", "rev-vdW-DF2 single point on a slab in our DFT code, with a search for lower electronic states, 3 runs (100 to 104 atoms): 19 to 272 s each on 16 vCPUs (AMD EPYC).", "a search for a fragment's poses with the learned potential PET-MAD (88 atoms): 96 s on 16 vCPUs (Intel Xeon).", "a search for a fragment's poses among spectators with the learned potential PET-MAD (104 atoms): 707 s on 16 vCPUs (AMD EPYC).", "r²SCAN+rVV10 single point on a slab in our DFT code, with a search for lower electronic states, 2 runs (100 to 104 atoms): 132 to 194 s each on 16 vCPUs (AMD EPYC, Intel Xeon).", "optB88-vdW single point on a slab in our DFT code, with a search for lower electronic states, 2 runs (100 to 104 atoms): 42 to 127 s each on 16 vCPUs (AMD EPYC, Intel Xeon).", "RPBE single point on a slab in our DFT code, with a search for lower electronic states, 2 runs (100 to 104 atoms): 55 to 141 s each on 16 vCPUs (AMD EPYC, Intel Xeon).", "rev-vdW-DF2 force constants of an adsorbate by finite differences in our DFT code (104 atoms): 770 s on 16 vCPUs (Intel Xeon)."]}